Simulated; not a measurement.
{"formula": "FeNi3", "space_group": "P4/mmm", "property": "magnetic moments under pressure", "method": {"name": "r²SCAN, from cells of slightly less and more volume with the shape and atoms relaxed, at 0 K", "program": "dft", "known_error": "In our tests of r²SCAN on three strongly magnetic metals, the net moment's fall with pressure was within 12% of the measured one in two of them, but three times too small in YFe₂, and in 29 crystals whose d ln m/d ln V was 1 or more, another meta-GGA found no magnetic order in half, and typically differed by a factor of two in the rest."}, "notes": ["The remaining notes are on the crystal's structure and ground state.", "r²SCAN puts the magnetic metals Cr, Fe and Co too low in energy beside many of their compounds, so one that has been made can seem unstable, most of all where that element is among its competing phases.", "r²SCAN can give a metal moments that are too large, or that the real one lacks, and can choose the wrong order."], "values": {"log_moment_slope_with_log_volume": 0.79, "hydrostatic_bulk_modulus_GPa": 202}, "structure": {"cell": {"a": 2.48, "c": 7.052}, "sites": [["Fe", "1a", 0, 0, 0], ["Ni", "1b", 0, 0, 0.5], ["Ni", "2h", 0.5, 0.5, 0.2544]], "relaxed_in": "r²SCAN", "starting_structure": "a calculated one from the Alexandria database"}, "ground_state": {"method": "r²SCAN", "program": "dft", "energy_above_hull_meV_per_atom": 86, "magnetic_order": "ferromagnetic"}, "notes_on_the_results": {"notes": ["With 2% less and more volume (steps of 0.02 in ln V), and the shape and atoms relaxed, in the same magnetic order, the pressure changes by +4.26 and −3.83 GPa, which is a bulk modulus of 202 GPa. Each 1% of volume changes a by 0.34% and c by 0.32%.", "The integral of the spin density's size, which is 1.44 μB per atom, changes by −1.50% when squeezed and by +1.68% when stretched, so d ln m/d ln V is 0.79. The net moment changes by −0.067 and +0.078 μB per formula unit.", "The remaining notes are on the crystal's structure and ground state.", "The crystal lies 86 meV per atom above another structure of this formula, a measured one (COD 9013941) in space group Pm-3m."]}, "run_times": {"this_property": ["r²SCAN relaxation in a fixed cell, 7 runs (4 atoms, 4,704 k-points, spin-polarised): from 11 s (1 step) to 19 s (3 steps) on 16 vCPUs (AMD EPYC), summing to 1.8 min."]}}